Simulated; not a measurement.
{"formula": "CaSi2O5", "space_group": "C2/c", "property": "relaxed structure and formation energy", "method": {"name": "r²SCAN", "program": "dft", "known_error": "On oxides and halides in our tests, it missed measured formation enthalpies by 0.07 eV per atom and volumes by 1% on average. Its competing phases and elements may have used any of our builds. Put on one zero, their energies agreed within 0.13 meV per atom in nine of ten, but about one magnetic run in fifty ended in another state."}, "notes": ["A learned potential took the relaxation's first steps, and DFT finished it. No distortion of lower symmetry was looked for, except any that an order of spins or orbitals brings, so the crystal may be unstable against one.", "The hull is built from a list of measured and predicted phases of these elements, in the same method. Most of those were relaxed by a learned potential and then loosely by DFT, which in a few left the potential's cell as it was.", "A label such as Si1 counts that element's sites, in the structure's order.", "The formation energy is relative to fcc Ca, diamond Si and O₂ molecules.", "The gap in r²SCAN is typically 20 to 30% too narrow, by our tests."], "structure": {"cell": {"a": 6.355, "b": 8.393, "c": 6.561, "beta": 113.35}, "sites": [["Ca", "4e", 0, 0.3286, 0.25], ["Si", "4a", 0, 0, 0], ["Si", "4e", 0, 0.6858, 0.25], ["O", "4e", 0, 0.0593, 0.25], ["O", "8f", 0.0958, 0.2003, 0.6037], ["O", "8f", 0.1977, 0.4332, 0.9129]], "relaxed_in": "r²SCAN", "before_relaxation": {"source": "a guess, made by putting other elements into another crystal's structure, and relaxing or resizing it with learned potentials", "space_group": "P-1", "cell": {"a": 5.24, "b": 5.282, "c": 6.568, "alpha": 104.81, "beta": 102.91, "gamma": 105.66}, "sites": [["Ca", "2i", 0.3335, 0.6749, 0.24], ["Si", "1a", 0, 0, 0], ["Si", "1b", 0, 0, 0.5], ["Si", "2i", 0.3117, 0.6834, 0.7442], ["O", "2i", 0.0546, 0.9362, 0.2465], ["O", "2i", 0.0976, 0.7013, 0.8896], ["O", "2i", 0.239, 0.3645, 0.5862], ["O", "2i", 0.2937, 0.8885, 0.5972], ["O", "2i", 0.3743, 0.2316, 0.0873]]}}, "values": {"formation_energy_eV_per_atom": -3.12, "energy_above_hull_meV_per_atom": 61, "cohesive_energy_eV_per_atom": 6.32, "band_gap_eV": 5.84, "gap_is_direct": false, "least_direct_gap_eV": 6.06, "density_g_per_cm3": 3.64, "volume_Å3_per_atom": 10.04, "magnetic_order": "none", "dimensions_of_bonding": 3, "is_polar": false, "nearest_neighbours_Å": {"Si–O": 1.63, "Ca–O": 2.26}, "neighbours": {"Ca": "9 O (7 at 2.26 to 2.41 and 2 at 3.07 Å) and 1 Si at 3.00 Å [2 more O at 3.36 Å]", "Si1": "6 O (2 at 1.71, 2 at 1.83 and 2 at 1.86 Å) [SiO₆ octahedron]", "Si2": "4 O at 1.63 Å [SiO₄ tetrahedron, angles 104 to 112°]", "O1": "2 Si at 1.71 Å (146° apart) and 1 Ca at 2.26 Å", "O2": "2 Si at 1.63 and 1.83 Å (128° apart) and 2 Ca at 2.37 and 2.41 Å", "O3": "2 Si at 1.63 and 1.86 Å (145° apart) and 2 Ca at 2.38 and 3.07 Å"}, "shortest_distances_of_other_pairs_Å": {"Si–Si": 3.11, "Ca–Ca": 3.79}, "lowest_mixture_of_other_formulas": [{"formula": "CaSiO3", "space_group": "P-1", "share_of_atoms": 0.625, "formation_energy_eV_per_atom": -3.277, "structure_is_from": "the Materials Project"}, {"formula": "SiO2", "space_group": "P3_221", "share_of_atoms": 0.375, "formation_energy_eV_per_atom": -3.021, "structure_is_from": "the Materials Project"}], "energy_above_that_mixture_meV_per_atom": 61}, "measured": ["The measured bulk modulus is 178.2 GPa, by high-pressure x-ray diffraction, on a single crystal (Angel et al., American Mineralogist, 1999).", "Measured on CaSi2O5 (P-1): formation enthalpy -2483 kJ/mol, or -3.217 eV per atom (by high-temperature oxide melt calorimetry).", "Measured on CaSi2O5 (P-1): formation enthalpy -2483 kJ/mol (by high-temperature oxide melt calorimetry).", "Measured: volume 10.00 Å³/atom (diffraction)."], "notes_on_the_results": {"notes": ["The crystal's relaxation began in space group P-1 with 16 atoms in the primitive cell, and ended within 0.03 Å of the higher symmetry of space group C2/c.", "Through its 9 O, Ca shares edges with 4 Ca and 7 Si, and corners with 4 Si. Through its 6 O, Si1 shares edges with 4 Ca, and corners with 2 Ca and 6 Si (Si–O–Si 128 to 146°). Through its 4 O, Si2 shares edges with 3 Ca, and corners with 2 Ca and 4 Si (Si–O–Si 128 to 145°).", "Another structure of this formula, in space group P-1, is level with the crystal, and has nearly the same volume.", "The relaxed crystal is itself among the listed phases, and the Materials Project or the COD lists a sample in that entry's space group, which needn't be the relaxed crystal's.", "No moments survive from a start with parallel spins.", "The band gap is indirect, from a point near k = (0.43, 0, −0.19) to Γ. The least direct gap lies at Γ. Here k is in the reciprocal axes of the conventional cell."]}, "run_times": {"relaxation_and_ground_state": ["The learned potential PET-MAD, first guess at the structure, which DFT may not use (16 atoms): 13 s on 4 vCPUs (AMD EPYC).", "r²SCAN single point (16 atoms, 72 k-points, spin-polarised): 7 s on 16 vCPUs (AMD EPYC).", "r²SCAN relaxation, 3 runs (16 atoms): from 9 s (72 k-points, 6 steps) to 14 s (245 k-points, 2 steps) on 16 vCPUs (AMD EPYC), summing to 35 s.", "r²SCAN single point with band energies (16 atoms, 72 k-points, bands at 245 k-points): 11 s on 16 vCPUs (AMD EPYC).", "r²SCAN single point with band energies (16 atoms, 72 k-points, bands at 25 k-points): 15 s on 4 vCPUs (AMD EPYC).", "Together these used 16 vCPU-minutes."]}}